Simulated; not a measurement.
{"formula": "Zn2InGa8", "space_group": "Cm", "property": "orbital make-up of the electronic states", "method": {"name": "r²SCAN, with Löwdin's projections of the states", "program": "our DFT code", "known_error": "In our tests on 61 crystals, our DFT code and VASP agreed within 0.05 eV on a centre and 1 point on a share nine times in ten, but another choice of orbitals often changes a share by 10 to 60% of itself, and typically moves a centre by 0.1 eV, or by 0.3 for an early metal's d and 0.7 for a metal's p."}, "notes": ["Our DFT code projects the states on free atoms' orbitals, made orthogonal by Löwdin's method, and our own script averages over energy, so counts and shares are approximate.", "A shell's centre is the mean energy of the middle 80% of its filled states, over all its element's atoms, and its marks are the means around their 10% and 90% points. Its count includes its share of the bonds, so a formally empty shell has one too.", "In our tests against measurement (in arXiv:1505.05245 and arXiv:2007.11150), r²SCAN put the d states of Zn and Cd 1.6 to 3.2 eV too high.", "Energies are from the Fermi level, and states are counted down to −17 eV. A shell may have gaps between its marks, so its centre is a mean and needn't be a level. Weight in a distant band can pull a mark far out, and the centre too.", "Densities of states are of both spins, and are converged to about 5%, except beside narrow peaks and in dips. Those at the Fermi level are averaged over about 0.1 eV, so beside a steep edge they take in its tail.", "The rest of the states lies in shells that aren't named, such as most elements' outer s, or in no orbital, as between the atoms. Most metals' empty p shells aren't projected on, so their neighbours' counts and shares take in part of that weight.", "These states are calculated without spin–orbit coupling, which would split In 5p."], "caution": "The crystal's structure or ground state is in some doubt; see the notes after the results.", "structure": {"cell": {"a": 6.203, "b": 11.548, "c": 6.552, "beta": 117.56}, "sites": [["Zn", "4b", 0, 0.1132, 0], ["In", "2a", 0.318, 0, 0.5258], ["Ga", "2a", 0.8047, 0, 0.2225], ["Ga", "2a", 0.7984, 0, 0.6084], ["Ga", "4b", 0.2768, 0.2641, 0.6204], ["Ga", "4b", 0.3422, 0.259, 0.2548], ["Ga", "4b", 0.3989, 0.1213, 0.9592]], "relaxed_in": "r²SCAN", "starting_structure": "a calculated one from the Alexandria database"}, "values": {"filled_shells": {"Zn 3d": {"electrons_per_atom": 9.9, "centre_eV": -7.91, "lower_mark_eV": -8.3, "upper_mark_eV": -7.5}, "In 5s": {"electrons_per_atom": 1.3, "centre_eV": -4.56, "lower_mark_eV": -8.6, "upper_mark_eV": -1.0}, "In 5p": {"electrons_per_atom": 1.6, "centre_eV": -3.93, "lower_mark_eV": -9.3, "upper_mark_eV": -0.6}, "Ga 4s": {"electrons_per_atom": 1.2, "centre_eV": -6.19, "lower_mark_eV": -10.1, "upper_mark_eV": -1.7}, "Ga 4p": {"electrons_per_atom": 2.1, "centre_eV": -3.93, "lower_mark_eV": -8.8, "upper_mark_eV": -0.8}}, "states_at_the_fermi_level_per_eV_per_atom": 0.3, "mean_states_per_eV_per_atom_in_ranges_from_the_fermi_level": {"−1.5 to 0 eV": 0.33, "−0.3 to 0 eV": 0.28, "0 to 0.3 eV": 0.3, "0 to 1.5 eV": 0.35}, "shares_at_the_fermi_level_percent": {"Ga 4p": 57, "Ga 4s": 22, "In 5p": 8, "In 5s": 3, "Zn 3d": 1, "the rest": 9}, "states_at_the_fermi_level_per_eV_per_atom_of_its_element": {"Zn 3d": 0.012, "In 5s": 0.11, "In 5p": 0.28, "Ga 4s": 0.093, "Ga 4p": 0.24}}, "ground_state": {"method": "r²SCAN", "program": "our DFT code", "energy_above_hull_meV_per_atom": 64, "magnetic_order": "none"}, "notes_on_the_results": {"notes": ["Within 1.5 eV of the Fermi level the density of states, per eV and atom and averaged over about 0.1 eV, is highest (0.44) at +1.45 eV. Within 1.5 eV of the Fermi level it is lowest (0.26) at −0.25 eV.", "The remaining notes are on the crystal's structure and ground state.", "The crystal's relaxation moved far from the starting structure."]}, "run_times": {"this_property": ["Our DFT code, r²SCAN single point with density of states (11 atoms, 294 k-points, 2,028-point k-mesh for the density of states): 83 s on 16 vCPUs (AMD EPYC)."]}}